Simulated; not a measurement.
{"series": "the step X• + HF → X–F + H (X is the site's own atom), at the dangling bonds in a stack of SiO₂ on relaxed Si₀.₇₅Ge₀.₂₅(001)", "what_changes": "the site", "about": "These values are gathered from the members' own records, and the series may have further members that aren't given here. A pair of members is compared in the methods that have both. The methods disagree on it if two put it in opposite orders, each by more than any stated margin, and it's otherwise too close to tell if one is within that margin. Signs are counted likewise. A percentage is null where the mean size is within the margin. Agreement between methods doesn't show that they're right.", "quantities": [{"quantity": "the barrier from the start, in eV", "methods_and_checks": ["Plane-wave PAW DFT, with waves that fade out about a cutoff of 510 eV and end at 561, the one k-point (¼, ¼, ¼) and 0.01 eV of Gaussian smearing. A learned potential proposed each route, and r²SCAN and HSE06 each relaxed its ends and its elastic band, unless a member's note says otherwise. The other hybrids are single points on HSE06's path, and the other functionals on r²SCAN's. Each member has its own lowest route, so the partner atoms can differ, as well as what the series changes. A route has a start and an end. Each is this route's own local minimum, with the reactants or the products side by side, and their lowest form can lie well under it. A site alone was relaxed once from the clean stack's structure, with no search for lower forms. Against 10 measured activation energies of H₂'s reaction with dangling bonds and of the H's loss, with zero-point terms, HSE06 was 0.35 eV off on average (16% of their size). That missed our marks, but beat predicting no change between like cases. The others' mean misses were: HISS 0.36 eV (17%), r²SCAN 0.39 eV (18%). At the Si and Ge of a channel, its barriers counted from H₂ in the gas were on average 0.33 eV too low (21%), and its energies to free an H atom 0.48 eV too high (18%). Some of the measured barriers count from H₂ dissolved in the oxide, which could move that first error by 0.1 eV (6%) either way. Those are all in Si, SiGe, SiC or SiO₂, and no other material's, passivant's or step's energy was checked. On SiO₂ on relaxed Si₀.₇₅Ge₀.₂₅(001): The alloy's order has two planes of pure Si and two of half Ge in turn, which a trend with depth will follow."], "members": [{"member": "a dangling bond on Ge, backed by three Si, at H109, 0.5 Å into the Si₀.₇₅Ge₀.₂₅ from interface 2, relaxed Si₀.₇₅Ge₀.₂₅(001) under SiO₂", "note": "In HSE06 and r²SCAN the H that is given off ends bonded to Si15, and not as a free atom. In r²SCAN another route's end, with the products placed otherwise, lies 0.06 eV under this one's, so the barrier from there is that much higher.", "HSE06": 1.32, "HISS": 1.46, "LC-ωPBE": 1.45, "r²SCAN": 1.26, "r²SCAN+rVV10": 1.26, "RPBE": 1.18}, {"member": "a dangling bond on Ge, backed by three Si, at H112, 0.5 Å into the Si₀.₇₅Ge₀.₂₅ from interface 2, relaxed Si₀.₇₅Ge₀.₂₅(001) under SiO₂", "HSE06": 2.12, "HISS": 2.22, "LC-ωPBE": 2.23, "r²SCAN": 1.93, "r²SCAN+rVV10": 1.91, "RPBE": 2.06}, {"member": "a dangling bond on Ge, backed by two Si and one Ge, at H106, 0.9 Å into the Si₀.₇₅Ge₀.₂₅ from interface 1, relaxed Si₀.₇₅Ge₀.₂₅(001) under SiO₂", "note": "In HSE06 and r²SCAN the H that is given off ends bonded to Si90, and not as a free atom. In r²SCAN another route's end, with the products placed otherwise, lies 0.55 eV under this one's, so the barrier from there is that much higher.", "HSE06": 1.39, "HISS": 1.56, "LC-ωPBE": 1.64, "r²SCAN": 1.26, "r²SCAN+rVV10": 1.25, "RPBE": 1.25}, {"member": "a dangling bond on Ge, backed by two Si and one Ge, at H107, 1.4 Å into the Si₀.₇₅Ge₀.₂₅ from interface 1, relaxed Si₀.₇₅Ge₀.₂₅(001) under SiO₂", "note": "In HSE06 and r²SCAN the H that is given off ends bonded to Si92, and not as a free atom.", "HSE06": 1.76, "HISS": 1.98, "LC-ωPBE": 1.95, "r²SCAN": 1.66, "r²SCAN+rVV10": 1.66, "RPBE": 1.42}], "agreement": {"margin": 0.05, "all methods": {"on_each_member's_sign": {"agree": 4, "disagree": 0}, "on_each_pair's_order": {"agree": 5, "disagree": 0, "too_close_to_tell": 1}}, "HISS against HSE06": {"on_each_member's_sign": {"agree": 4, "disagree": 0}, "on_each_pair's_order": {"agree": 6, "disagree": 0}, "mean_difference": 0.158, "mean_absolute_difference_as_percent_of_the_mean_size": 9.6, "mean_absolute_difference_in_changes_between_members_as_percent_of_their_mean_size": 14.1}, "LC-ωPBE against HSE06": {"on_each_member's_sign": {"agree": 4, "disagree": 0}, "on_each_pair's_order": {"agree": 6, "disagree": 0}, "mean_difference": 0.17, "mean_absolute_difference_as_percent_of_the_mean_size": 10.3, "mean_absolute_difference_in_changes_between_members_as_percent_of_their_mean_size": 17.3}, "r²SCAN against HSE06": {"on_each_member's_sign": {"agree": 4, "disagree": 0}, "on_each_pair's_order": {"agree": 5, "disagree": 0, "too_close_to_tell": 1}, "mean_difference": -0.12, "mean_absolute_difference_as_percent_of_the_mean_size": 7.3, "mean_absolute_difference_in_changes_between_members_as_percent_of_their_mean_size": 15.2}, "r²SCAN+rVV10 against HSE06": {"on_each_member's_sign": {"agree": 4, "disagree": 0}, "on_each_pair's_order": {"agree": 5, "disagree": 0, "too_close_to_tell": 1}, "mean_difference": -0.128, "mean_absolute_difference_as_percent_of_the_mean_size": 7.7, "mean_absolute_difference_in_changes_between_members_as_percent_of_their_mean_size": 17.7}, "RPBE against HSE06": {"on_each_member's_sign": {"agree": 4, "disagree": 0}, "on_each_pair's_order": {"agree": 6, "disagree": 0}, "mean_difference": -0.17, "mean_absolute_difference_as_percent_of_the_mean_size": 10.3, "mean_absolute_difference_in_changes_between_members_as_percent_of_their_mean_size": 30.3}}}, {"quantity": "the reverse barrier, in eV", "methods_and_checks": ["Plane-wave PAW DFT, with waves that fade out about a cutoff of 510 eV and end at 561, the one k-point (¼, ¼, ¼) and 0.01 eV of Gaussian smearing. A learned potential proposed each route, and r²SCAN and HSE06 each relaxed its ends and its elastic band, unless a member's note says otherwise. The other hybrids are single points on HSE06's path, and the other functionals on r²SCAN's. Each member has its own lowest route, so the partner atoms can differ, as well as what the series changes. A route has a start and an end. Each is this route's own local minimum, with the reactants or the products side by side, and their lowest form can lie well under it. A site alone was relaxed once from the clean stack's structure, with no search for lower forms. Against 10 measured activation energies of H₂'s reaction with dangling bonds and of the H's loss, with zero-point terms, HSE06 was 0.35 eV off on average (16% of their size). That missed our marks, but beat predicting no change between like cases. The others' mean misses were: HISS 0.36 eV (17%), r²SCAN 0.39 eV (18%). At the Si and Ge of a channel, its barriers counted from H₂ in the gas were on average 0.33 eV too low (21%), and its energies to free an H atom 0.48 eV too high (18%). Some of the measured barriers count from H₂ dissolved in the oxide, which could move that first error by 0.1 eV (6%) either way. Those are all in Si, SiGe, SiC or SiO₂, and no other material's, passivant's or step's energy was checked. On SiO₂ on relaxed Si₀.₇₅Ge₀.₂₅(001): The alloy's order has two planes of pure Si and two of half Ge in turn, which a trend with depth will follow."], "members": [{"member": "a dangling bond on Ge, backed by three Si, at H109, 0.5 Å into the Si₀.₇₅Ge₀.₂₅ from interface 2, relaxed Si₀.₇₅Ge₀.₂₅(001) under SiO₂", "note": "In HSE06 and r²SCAN the H that is given off ends bonded to Si15, and not as a free atom. In r²SCAN another route's end, with the products placed otherwise, lies 0.06 eV under this one's, so the barrier from there is that much higher.", "HSE06": 1.26, "HISS": 1.47, "LC-ωPBE": 1.56, "r²SCAN": 1.28, "r²SCAN+rVV10": 1.26, "RPBE": 1.13}, {"member": "a dangling bond on Ge, backed by three Si, at H112, 0.5 Å into the Si₀.₇₅Ge₀.₂₅ from interface 2, relaxed Si₀.₇₅Ge₀.₂₅(001) under SiO₂", "HSE06": 0.48, "HISS": 0.66, "LC-ωPBE": 0.77, "r²SCAN": 0.38, "r²SCAN+rVV10": 0.37, "RPBE": 0.26}, {"member": "a dangling bond on Ge, backed by two Si and one Ge, at H106, 0.9 Å into the Si₀.₇₅Ge₀.₂₅ from interface 1, relaxed Si₀.₇₅Ge₀.₂₅(001) under SiO₂", "note": "In HSE06 and r²SCAN the H that is given off ends bonded to Si90, and not as a free atom. In r²SCAN another route's end, with the products placed otherwise, lies 0.55 eV under this one's, so the barrier from there is that much higher.", "HSE06": 0.84, "HISS": 0.98, "LC-ωPBE": 1.09, "r²SCAN": 0.86, "r²SCAN+rVV10": 0.85, "RPBE": 0.73}, {"member": "a dangling bond on Ge, backed by two Si and one Ge, at H107, 1.4 Å into the Si₀.₇₅Ge₀.₂₅ from interface 1, relaxed Si₀.₇₅Ge₀.₂₅(001) under SiO₂", "note": "In HSE06 and r²SCAN the H that is given off ends bonded to Si92, and not as a free atom.", "HSE06": 1.08, "HISS": 1.3, "LC-ωPBE": 1.36, "r²SCAN": 1.12, "r²SCAN+rVV10": 1.11, "RPBE": 0.83}], "agreement": {"margin": 0.05, "all methods": {"on_each_member's_sign": {"agree": 4, "disagree": 0}, "on_each_pair's_order": {"agree": 6, "disagree": 0}}, "HISS against HSE06": {"on_each_member's_sign": {"agree": 4, "disagree": 0}, "on_each_pair's_order": {"agree": 6, "disagree": 0}, "mean_difference": 0.188, "mean_absolute_difference_as_percent_of_the_mean_size": 20.5, "mean_absolute_difference_in_changes_between_members_as_percent_of_their_mean_size": 10.5}, "LC-ωPBE against HSE06": {"on_each_member's_sign": {"agree": 4, "disagree": 0}, "on_each_pair's_order": {"agree": 6, "disagree": 0}, "mean_difference": 0.28, "mean_absolute_difference_as_percent_of_the_mean_size": 30.6, "mean_absolute_difference_in_changes_between_members_as_percent_of_their_mean_size": 6.2}, "r²SCAN against HSE06": {"on_each_member's_sign": {"agree": 4, "disagree": 0}, "on_each_pair's_order": {"agree": 6, "disagree": 0}, "mean_difference": -0.005, "mean_absolute_difference_as_percent_of_the_mean_size": 4.9, "mean_absolute_difference_in_changes_between_members_as_percent_of_their_mean_size": 16.3}, "r²SCAN+rVV10 against HSE06": {"on_each_member's_sign": {"agree": 4, "disagree": 0}, "on_each_pair's_order": {"agree": 6, "disagree": 0}, "mean_difference": -0.0175, "mean_absolute_difference_as_percent_of_the_mean_size": 4.1, "mean_absolute_difference_in_changes_between_members_as_percent_of_their_mean_size": 16.7}, "RPBE against HSE06": {"on_each_member's_sign": {"agree": 4, "disagree": 0}, "on_each_pair's_order": {"agree": 6, "disagree": 0}, "mean_difference": -0.178, "mean_absolute_difference_as_percent_of_the_mean_size": 19.4, "mean_absolute_difference_in_changes_between_members_as_percent_of_their_mean_size": 19.8}}}, {"quantity": "the reaction energy, in eV", "methods_and_checks": ["Plane-wave PAW DFT, with waves that fade out about a cutoff of 510 eV and end at 561, the one k-point (¼, ¼, ¼) and 0.01 eV of Gaussian smearing. A learned potential proposed each route, and r²SCAN and HSE06 each relaxed its ends and its elastic band, unless a member's note says otherwise. The other hybrids are single points on HSE06's path, and the other functionals on r²SCAN's. Each member has its own lowest route, so the partner atoms can differ, as well as what the series changes. A route has a start and an end. Each is this route's own local minimum, with the reactants or the products side by side, and their lowest form can lie well under it. A site alone was relaxed once from the clean stack's structure, with no search for lower forms. Against 10 measured activation energies of H₂'s reaction with dangling bonds and of the H's loss, with zero-point terms, HSE06 was 0.35 eV off on average (16% of their size). That missed our marks, but beat predicting no change between like cases. The others' mean misses were: HISS 0.36 eV (17%), r²SCAN 0.39 eV (18%). At the Si and Ge of a channel, its barriers counted from H₂ in the gas were on average 0.33 eV too low (21%), and its energies to free an H atom 0.48 eV too high (18%). Some of the measured barriers count from H₂ dissolved in the oxide, which could move that first error by 0.1 eV (6%) either way. Those are all in Si, SiGe, SiC or SiO₂, and no other material's, passivant's or step's energy was checked. On SiO₂ on relaxed Si₀.₇₅Ge₀.₂₅(001): The alloy's order has two planes of pure Si and two of half Ge in turn, which a trend with depth will follow."], "members": [{"member": "a dangling bond on Ge, backed by three Si, at H109, 0.5 Å into the Si₀.₇₅Ge₀.₂₅ from interface 2, relaxed Si₀.₇₅Ge₀.₂₅(001) under SiO₂", "note": "In HSE06 and r²SCAN the H that is given off ends bonded to Si15, and not as a free atom. In r²SCAN another route's end, with the products placed otherwise, lies 0.06 eV under this one's, so the barrier from there is that much higher.", "HSE06": 0.06, "HISS": -0.01, "LC-ωPBE": -0.11, "r²SCAN": -0.02, "r²SCAN+rVV10": 0.0, "RPBE": 0.05}, {"member": "a dangling bond on Ge, backed by three Si, at H112, 0.5 Å into the Si₀.₇₅Ge₀.₂₅ from interface 2, relaxed Si₀.₇₅Ge₀.₂₅(001) under SiO₂", "HSE06": 1.64, "HISS": 1.57, "LC-ωPBE": 1.46, "r²SCAN": 1.56, "r²SCAN+rVV10": 1.54, "RPBE": 1.8}, {"member": "a dangling bond on Ge, backed by two Si and one Ge, at H106, 0.9 Å into the Si₀.₇₅Ge₀.₂₅ from interface 1, relaxed Si₀.₇₅Ge₀.₂₅(001) under SiO₂", "note": "In HSE06 and r²SCAN the H that is given off ends bonded to Si90, and not as a free atom. In r²SCAN another route's end, with the products placed otherwise, lies 0.55 eV under this one's, so the barrier from there is that much higher.", "HSE06": 0.55, "HISS": 0.58, "LC-ωPBE": 0.55, "r²SCAN": 0.39, "r²SCAN+rVV10": 0.4, "RPBE": 0.51}, {"member": "a dangling bond on Ge, backed by two Si and one Ge, at H107, 1.4 Å into the Si₀.₇₅Ge₀.₂₅ from interface 1, relaxed Si₀.₇₅Ge₀.₂₅(001) under SiO₂", "note": "In HSE06 and r²SCAN the H that is given off ends bonded to Si92, and not as a free atom.", "HSE06": 0.68, "HISS": 0.68, "LC-ωPBE": 0.59, "r²SCAN": 0.54, "r²SCAN+rVV10": 0.55, "RPBE": 0.6}], "agreement": {"margin": 0.05, "all methods": {"on_each_member's_sign": {"agree": 3, "disagree": 1}, "on_each_pair's_order": {"agree": 5, "disagree": 0, "too_close_to_tell": 1}}, "HISS against HSE06": {"on_each_member's_sign": {"agree": 3, "disagree": 0, "too_close_to_tell": 1}, "on_each_pair's_order": {"agree": 6, "disagree": 0}, "mean_difference": -0.0275, "mean_absolute_difference_as_percent_of_the_mean_size": 5.8, "mean_absolute_difference_in_changes_between_members_as_percent_of_their_mean_size": 7.6}, "LC-ωPBE against HSE06": {"on_each_member's_sign": {"agree": 3, "disagree": 1}, "on_each_pair's_order": {"agree": 5, "disagree": 0, "too_close_to_tell": 1}, "mean_difference": -0.11, "mean_absolute_difference_as_percent_of_the_mean_size": 15.0, "mean_absolute_difference_in_changes_between_members_as_percent_of_their_mean_size": 12.7}, "r²SCAN against HSE06": {"on_each_member's_sign": {"agree": 3, "disagree": 0, "too_close_to_tell": 1}, "on_each_pair's_order": {"agree": 6, "disagree": 0}, "mean_difference": -0.115, "mean_absolute_difference_as_percent_of_the_mean_size": 15.7, "mean_absolute_difference_in_changes_between_members_as_percent_of_their_mean_size": 6.2}, "r²SCAN+rVV10 against HSE06": {"on_each_member's_sign": {"agree": 3, "disagree": 0, "too_close_to_tell": 1}, "on_each_pair's_order": {"agree": 6, "disagree": 0}, "mean_difference": -0.11, "mean_absolute_difference_as_percent_of_the_mean_size": 15.0, "mean_absolute_difference_in_changes_between_members_as_percent_of_their_mean_size": 6.2}, "RPBE against HSE06": {"on_each_member's_sign": {"agree": 3, "disagree": 0, "too_close_to_tell": 1}, "on_each_pair's_order": {"agree": 6, "disagree": 0}, "mean_difference": 0.0075, "mean_absolute_difference_as_percent_of_the_mean_size": 9.9, "mean_absolute_difference_in_changes_between_members_as_percent_of_their_mean_size": 15.4}}}, {"quantity": "the top's height over the separated reactants, with the site neutral, any molecule in the gas and any carrier at the band edge of Si₀.₇₅Ge₀.₂₅, in eV", "methods_and_checks": ["Plane-wave PAW DFT, with waves that fade out about a cutoff of 510 eV and end at 561, the one k-point (¼, ¼, ¼) and 0.01 eV of Gaussian smearing. A learned potential proposed each route, and r²SCAN and HSE06 each relaxed its ends and its elastic band, unless a member's note says otherwise. The other hybrids are single points on HSE06's path, and the other functionals on r²SCAN's. Each member has its own lowest route, so the partner atoms can differ, as well as what the series changes. A route has a start and an end. Each is this route's own local minimum, with the reactants or the products side by side, and their lowest form can lie well under it. A site alone was relaxed once from the clean stack's structure, with no search for lower forms. Against 10 measured activation energies of H₂'s reaction with dangling bonds and of the H's loss, with zero-point terms, HSE06 was 0.35 eV off on average (16% of their size). That missed our marks, but beat predicting no change between like cases. The others' mean misses were: HISS 0.36 eV (17%), r²SCAN 0.39 eV (18%). At the Si and Ge of a channel, its barriers counted from H₂ in the gas were on average 0.33 eV too low (21%), and its energies to free an H atom 0.48 eV too high (18%). Some of the measured barriers count from H₂ dissolved in the oxide, which could move that first error by 0.1 eV (6%) either way. Those are all in Si, SiGe, SiC or SiO₂, and no other material's, passivant's or step's energy was checked. On SiO₂ on relaxed Si₀.₇₅Ge₀.₂₅(001): The alloy's order has two planes of pure Si and two of half Ge in turn, which a trend with depth will follow."], "members": [{"member": "a dangling bond on Ge, backed by three Si, at H109, 0.5 Å into the Si₀.₇₅Ge₀.₂₅ from interface 2, relaxed Si₀.₇₅Ge₀.₂₅(001) under SiO₂", "note": "In HSE06 and r²SCAN the H that is given off ends bonded to Si15, and not as a free atom. In r²SCAN another route's end, with the products placed otherwise, lies 0.06 eV under this one's, so the barrier from there is that much higher.", "HSE06": 1.34, "HISS": 1.46, "LC-ωPBE": 1.47, "r²SCAN": 1.09, "r²SCAN+rVV10": 0.94, "RPBE": 1.49}, {"member": "a dangling bond on Ge, backed by three Si, at H112, 0.5 Å into the Si₀.₇₅Ge₀.₂₅ from interface 2, relaxed Si₀.₇₅Ge₀.₂₅(001) under SiO₂", "HSE06": 1.97, "HISS": 2.05, "LC-ωPBE": 2.11, "r²SCAN": 1.66, "r²SCAN+rVV10": 1.51, "RPBE": 2.03}, {"member": "a dangling bond on Ge, backed by two Si and one Ge, at H106, 0.9 Å into the Si₀.₇₅Ge₀.₂₅ from interface 1, relaxed Si₀.₇₅Ge₀.₂₅(001) under SiO₂", "note": "In HSE06 and r²SCAN the H that is given off ends bonded to Si90, and not as a free atom. In r²SCAN another route's end, with the products placed otherwise, lies 0.55 eV under this one's, so the barrier from there is that much higher.", "HSE06": 1.34, "HISS": 1.49, "LC-ωPBE": 1.62, "r²SCAN": 1.04, "r²SCAN+rVV10": 0.88, "RPBE": 1.41}, {"member": "a dangling bond on Ge, backed by two Si and one Ge, at H107, 1.4 Å into the Si₀.₇₅Ge₀.₂₅ from interface 1, relaxed Si₀.₇₅Ge₀.₂₅(001) under SiO₂", "note": "In HSE06 and r²SCAN the H that is given off ends bonded to Si92, and not as a free atom.", "HSE06": 1.78, "HISS": 1.93, "LC-ωPBE": 1.97, "r²SCAN": 1.49, "r²SCAN+rVV10": 1.34, "RPBE": 1.89}], "agreement": {"margin": 0.05, "all methods": {"on_each_member's_sign": {"agree": 4, "disagree": 0}, "on_each_pair's_order": {"agree": 5, "disagree": 1}}, "HISS against HSE06": {"on_each_member's_sign": {"agree": 4, "disagree": 0}, "on_each_pair's_order": {"agree": 5, "disagree": 0, "too_close_to_tell": 1}, "mean_difference": 0.125, "mean_absolute_difference_as_percent_of_the_mean_size": 7.8, "mean_absolute_difference_in_changes_between_members_as_percent_of_their_mean_size": 10.3}, "LC-ωPBE against HSE06": {"on_each_member's_sign": {"agree": 4, "disagree": 0}, "on_each_pair's_order": {"agree": 5, "disagree": 0, "too_close_to_tell": 1}, "mean_difference": 0.185, "mean_absolute_difference_as_percent_of_the_mean_size": 11.5, "mean_absolute_difference_in_changes_between_members_as_percent_of_their_mean_size": 21.5}, "r²SCAN against HSE06": {"on_each_member's_sign": {"agree": 4, "disagree": 0}, "on_each_pair's_order": {"agree": 5, "disagree": 0, "too_close_to_tell": 1}, "mean_difference": -0.288, "mean_absolute_difference_as_percent_of_the_mean_size": 17.9, "mean_absolute_difference_in_changes_between_members_as_percent_of_their_mean_size": 8.2}, "r²SCAN+rVV10 against HSE06": {"on_each_member's_sign": {"agree": 4, "disagree": 0}, "on_each_pair's_order": {"agree": 5, "disagree": 0, "too_close_to_tell": 1}, "mean_difference": -0.44, "mean_absolute_difference_as_percent_of_the_mean_size": 27.4, "mean_absolute_difference_in_changes_between_members_as_percent_of_their_mean_size": 8.6}, "RPBE against HSE06": {"on_each_member's_sign": {"agree": 4, "disagree": 0}, "on_each_pair's_order": {"agree": 5, "disagree": 0, "too_close_to_tell": 1}, "mean_difference": 0.0975, "mean_absolute_difference_as_percent_of_the_mean_size": 6.1, "mean_absolute_difference_in_changes_between_members_as_percent_of_their_mean_size": 13.3}}}, {"quantity": "the reaction energy between the separated reactants and products, in eV", "methods_and_checks": ["Plane-wave PAW DFT, with waves that fade out about a cutoff of 510 eV and end at 561, the one k-point (¼, ¼, ¼) and 0.01 eV of Gaussian smearing. A learned potential proposed each route, and r²SCAN and HSE06 each relaxed its ends and its elastic band, unless a member's note says otherwise. The other hybrids are single points on HSE06's path, and the other functionals on r²SCAN's. Each member has its own lowest route, so the partner atoms can differ, as well as what the series changes. A route has a start and an end. Each is this route's own local minimum, with the reactants or the products side by side, and their lowest form can lie well under it. A site alone was relaxed once from the clean stack's structure, with no search for lower forms. Against 10 measured activation energies of H₂'s reaction with dangling bonds and of the H's loss, with zero-point terms, HSE06 was 0.35 eV off on average (16% of their size). That missed our marks, but beat predicting no change between like cases. The others' mean misses were: HISS 0.36 eV (17%), r²SCAN 0.39 eV (18%). At the Si and Ge of a channel, its barriers counted from H₂ in the gas were on average 0.33 eV too low (21%), and its energies to free an H atom 0.48 eV too high (18%). Some of the measured barriers count from H₂ dissolved in the oxide, which could move that first error by 0.1 eV (6%) either way. Those are all in Si, SiGe, SiC or SiO₂, and no other material's, passivant's or step's energy was checked. On SiO₂ on relaxed Si₀.₇₅Ge₀.₂₅(001): The alloy's order has two planes of pure Si and two of half Ge in turn, which a trend with depth will follow."], "members": [{"member": "a dangling bond on Ge, backed by three Si, at H109, 0.5 Å into the Si₀.₇₅Ge₀.₂₅ from interface 2, relaxed Si₀.₇₅Ge₀.₂₅(001) under SiO₂", "note": "In HSE06 and r²SCAN the H that is given off ends bonded to Si15, and not as a free atom. In r²SCAN another route's end, with the products placed otherwise, lies 0.06 eV under this one's, so the barrier from there is that much higher.", "HSE06": 1.21, "HISS": 1.11, "LC-ωPBE": 1.05, "r²SCAN": 1.1, "r²SCAN+rVV10": 1.01, "RPBE": 1.45}, {"member": "a dangling bond on Ge, backed by three Si, at H112, 0.5 Å into the Si₀.₇₅Ge₀.₂₅ from interface 2, relaxed Si₀.₇₅Ge₀.₂₅(001) under SiO₂", "HSE06": 1.42, "HISS": 1.35, "LC-ωPBE": 1.28, "r²SCAN": 1.34, "r²SCAN+rVV10": 1.26, "RPBE": 1.61}, {"member": "a dangling bond on Ge, backed by two Si and one Ge, at H106, 0.9 Å into the Si₀.₇₅Ge₀.₂₅ from interface 1, relaxed Si₀.₇₅Ge₀.₂₅(001) under SiO₂", "note": "In HSE06 and r²SCAN the H that is given off ends bonded to Si90, and not as a free atom. In r²SCAN another route's end, with the products placed otherwise, lies 0.55 eV under this one's, so the barrier from there is that much higher.", "HSE06": 1.1, "HISS": 1.02, "LC-ωPBE": 0.92, "r²SCAN": 0.98, "r²SCAN+rVV10": 0.9, "RPBE": 1.3}, {"member": "a dangling bond on Ge, backed by two Si and one Ge, at H107, 1.4 Å into the Si₀.₇₅Ge₀.₂₅ from interface 1, relaxed Si₀.₇₅Ge₀.₂₅(001) under SiO₂", "note": "In HSE06 and r²SCAN the H that is given off ends bonded to Si92, and not as a free atom.", "HSE06": 1.48, "HISS": 1.39, "LC-ωPBE": 1.29, "r²SCAN": 1.35, "r²SCAN+rVV10": 1.25, "RPBE": 1.79}], "agreement": {"margin": 0.05, "all methods": {"on_each_member's_sign": {"agree": 4, "disagree": 0}, "on_each_pair's_order": {"agree": 5, "disagree": 0, "too_close_to_tell": 1}}, "HISS against HSE06": {"on_each_member's_sign": {"agree": 4, "disagree": 0}, "on_each_pair's_order": {"agree": 5, "disagree": 0, "too_close_to_tell": 1}, "mean_difference": -0.085, "mean_absolute_difference_as_percent_of_the_mean_size": 6.5, "mean_absolute_difference_in_changes_between_members_as_percent_of_their_mean_size": 7.4}, "LC-ωPBE against HSE06": {"on_each_member's_sign": {"agree": 4, "disagree": 0}, "on_each_pair's_order": {"agree": 5, "disagree": 0, "too_close_to_tell": 1}, "mean_difference": -0.167, "mean_absolute_difference_as_percent_of_the_mean_size": 12.9, "mean_absolute_difference_in_changes_between_members_as_percent_of_their_mean_size": 12.6}, "r²SCAN against HSE06": {"on_each_member's_sign": {"agree": 4, "disagree": 0}, "on_each_pair's_order": {"agree": 5, "disagree": 0, "too_close_to_tell": 1}, "mean_difference": -0.11, "mean_absolute_difference_as_percent_of_the_mean_size": 8.4, "mean_absolute_difference_in_changes_between_members_as_percent_of_their_mean_size": 11.9}, "r²SCAN+rVV10 against HSE06": {"on_each_member's_sign": {"agree": 4, "disagree": 0}, "on_each_pair's_order": {"agree": 5, "disagree": 0, "too_close_to_tell": 1}, "mean_difference": -0.197, "mean_absolute_difference_as_percent_of_the_mean_size": 15.2, "mean_absolute_difference_in_changes_between_members_as_percent_of_their_mean_size": 15.6}, "RPBE against HSE06": {"on_each_member's_sign": {"agree": 4, "disagree": 0}, "on_each_pair's_order": {"agree": 6, "disagree": 0}, "mean_difference": 0.235, "mean_absolute_difference_as_percent_of_the_mean_size": 18.0, "mean_absolute_difference_in_changes_between_members_as_percent_of_their_mean_size": 29.6}}}]}